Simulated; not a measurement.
{"formula": "ZnInGeAs3", "space_group": "Cm", "property": "point defect", "of": {"defect": "Mg on In's site"}, "method": {"name": "r²SCAN+rVV10 supercell at one k-point, searched from several starting structures in PBEsol, corrected for its size, and set against HSE06's band edges", "program": "VASP 6.6.1, with our DFT code for the band edges and the permittivity, and pydefect 0.10.1 for the correction", "known_error": "Twenty-four acceptors' levels were 0.26 eV from measured ones on average, and mostly too deep; formation energies were 0.5 eV off for Schottky and Frenkel pairs, nearly all in halides, and a like calculation of neutral oxygen vacancies was 0.8 eV off; those tests had no host whose gap r²SCAN closes."}, "notes": ["Charges from +1 to −1 were calculated, in a supercell of 48 atoms whose images lie 10.0 Å apart. There, at one mean-value k-point, away from Γ, VASP relaxed eight defect structures with PBEsol, and then, with r²SCAN+rVV10, the best at each charge that the defect held. A relaxation stops, often at its first step in the second functional, once it is predicted to gain under 4 meV more in the first or 8 meV in the second, and that gain is counted. One that runs out of steps may have up to 50 meV left. The size correction (after Kumagai and Oba) uses a static permittivity of 14.4 to 15.1 by axis, from our DFT code's perturbation theory with r²SCAN. That functional gives this crystal next to no gap, so the permittivity is a rough one, from a coarse k-mesh that avoids the points of high symmetry."], "caution": "Some of these results are doubtful; see the notes after them.", "structure": {"cell": {"a": 13.531, "b": 4.082, "c": 5.804, "beta": 115.29}, "sites": [["Zn", "2a", 0, 0, 0], ["In", "2a", 0.3321, 0, 0.3172], ["Ge", "2a", 0.662, 0, 0.6373], ["As", "2a", 0.1545, 0, 0.8793], ["As", "2a", 0.5065, 0, 0.229], ["As", "2a", 0.8328, 0, 0.5982]], "relaxed_in": "r²SCAN+rVV10", "starting_structure": "a calculated one from the Alexandria database"}, "values": {"host_band_gap_eV": 0.3, "stable_charges": [0, -1], "transition_levels": [{"charges": "0/-1", "above_valence_band_eV": 0.05, "below_conduction_band_eV": 0.26, "kind": "shallow acceptor"}], "formation_energy_with_fermi_level_at_valence_band_top_eV": {"0": 0.59, "-1": 0.63}, "formation_energy_with_fermi_level_in_mid_gap_eV": 0.48, "growth_for_these_energies": {"favours_the_defect": "most", "chemical_potentials_from_elements_at_0_K_eV": {"Mg": -1.26, "In": -0.66}, "in_equilibrium_with": ["the phases into which the crystal would decompose, in its place", "solid InAs from the Materials Project", "solid Mg₃As₂ from the Materials Project", "solid MgAs₄ from the Materials Project"]}}, "ground_state": {"method": "r²SCAN+rVV10", "program": "our DFT code", "energy_above_hull_meV_per_atom": 26, "magnetic_order": "none"}, "notes_on_the_results": {"notes": ["Aligned by the mean electrostatic potential, HSE06's valence-band top lies 0.17 eV below r²SCAN+rVV10's, and its conduction-band bottom 0.14 eV above r²SCAN+rVV10's, whose gap is 0.00 eV with the supercell's settings. Since its bands meet or nearly do, r²SCAN+rVV10's edges needn't be the same states as HSE06's, so whatever rests on them is rough. Unless it is said below, a deep level stays put while those edges move, so its depth changes by that edge's shift.", "The level (0/−1) is shallow: no deeper state of its hole was found by a search that began in PBEsol, and a hydrogen-like model with a calculated band mass of 0.72 free-electron masses binds it by roughly 0.046 eV.", "At a charge of −1, it has 4 As at 2.55 to 2.59 Å, where In had 4 As at 2.61 to 2.65 Å.", "These energies put the crystal 26 meV per atom above its competing phases of other formulas, which is within the functional's error, so it is taken as level with them, which narrows the chemical potentials' range or fixes them.", "With so narrow a gap in r²SCAN the bands are far from parabolic, so the band mass is rough, and so is a shallow level's depth. Only the nearest neighbours are listed, so longer bonds may be left out.", "The remaining notes are on the crystal's structure and ground state.", "The ground state's bands, in r²SCAN+rVV10, touch or overlap only slightly, and that functional can close a real gap."]}, "run_times": {"this_property": ["Our DFT code, r²SCAN single point, 2 runs (6 atoms): 9 s (64 k-points) and 33 s (576 k-points) on 4 vCPUs.", "Our DFT code, r²SCAN single point with band energies, 2 runs (6 atoms, 320 k-points): 16 s (bands at 414 k-points) and 26 s (bands at 1,353 k-points) on 16 vCPUs (AMD EPYC).", "Our DFT code, r²SCAN single point with band energies, 2 runs (6 atoms): 9 s (135 k-points, bands at 4 k-points) and 12 s (320 k-points, bands at 15 k-points) on 4 vCPUs (AMD EPYC).", "Our DFT code, HSE06 single point with band energies, 4 runs (6 atoms, 135 k-points): from 96 s (bands at 4 k-points) to 2.7 min (bands at 6 k-points) on 16 vCPUs (AMD EPYC), summing to 9.1 min.", "Our DFT code, r²SCAN DFPT permittivity and Born charges with their ground state (6 atoms, 72 k-points): 81 s on 16 vCPUs (AMD EPYC).", "Our DFT code, r²SCAN DFPT Γ-point phonons with their ground state (6 atoms, 72 k-points): 6.0 min on 16 vCPUs (AMD EPYC).", "pydefect, finite-size charge corrections, 7 runs: 2 to 5 s each on 4 vCPUs, summing to 21 s.", "Its runs, timed or not, include those on the perfect crystal, and any on an element, but not those behind its hull of competing phases."]}}